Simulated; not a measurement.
{"film": "Al3Ti", "face": "Al₃Ti(110)", "precursor": "TiCl4", "co_reactants": ["Al(N(CH3)2)3", "H2"], "about": "A calculated cycle of thermal atomic layer deposition (ALD), in growth on one face of the film itself, so it says nothing of nucleation on another material. Its values are calculated, and use a measurement only where they say so. The precursor and the process may never have been tried, and volatility wasn't calculated. * marks an adsorbed species, (g) a gas and (s) a solid. Formulas show which atoms are joined, and no multiple bonds.", "caveat": "In rev-vdW-DF2's tests of this slab with Cl, CO and an adatom, a finer k-mesh than the energies' moved an energy of adsorption by up to 0.03 eV (1.9%), a wider cell (where the site was the same) by 0.007 eV (0.5%), and more held layers by 0.07 eV (4.5%), where the percentages are of those energies' mean size.", "series": ["Thermal ALD on Al₃Ti(110) with Al(N(CH3)2)3 and then H2, in which the metal's precursor changes", "Thermal ALD on Al₃Ti(110) from TiCl4, in which the co-reactant changes", "Thermal ALD from TiCl4 and Al(N(CH3)2)3 and then H2, in which the film or its face changes"], "conditions": "TiCl4 at 10 Pa for 2 s, then Al(N(CH3)2)3 at 100 Pa for 10 s, then H2 at 100 Pa for 10 s, each followed by 5 s in vacuum. Single Al(N(CH3)2)3 units are in equilibrium with larger molecules, which are taken to land as such units with no barrier.", "method": {"slab": "The slab was cut from the crystal at rev-vdW-DF2's lattice (a = 3.833, c = 8.610 Å), and is 8.1 Å thick, with its lowest 57% of atoms held and Al outermost. In rev-vdW-DF2 it had the lowest surface energy of 23 endings of 9 low-index faces that aren't polar, each in its smallest cell, at chemical potentials midway between those of the film's equilibria with its two neighbouring solids.", "dft": "Plane-wave PAW DFT in our DFT code. Each adsorbed fragment and each step was calculated alone on a slab about 11 to 14 Å wide. Learned potentials proposed poses and paths, and rev-vdW-DF2 gave the structures and the adsorbates' harmonic vibrations. r²SCAN+rVV10, optB88-vdW and RPBE are single points on those. optB88-vdW is close kin to rev-vdW-DF2, so their agreement shows little. RPBE has no dispersion, and can leave a molecule unbound on those structures, which acts as a false barrier to its landing, so its kinetics means little for bulky precursors.", "network": "The steps were listed by rule: the loss of each ligand, the scissions of small fragments, chosen transfers of H and of ligands, and the ways to volatile products. A step outside that list may be faster. A metal complex or silane that any of our cycles doses is taken only in the pose in which it lands, even where a step makes it on the face. Some have a form that is lower by 0.2 to about 2 eV, so such a step can be far too slow. A larger ligand breaks down only by the one or two routes that a rough search with the learned potential PET-MAD found easiest, and takes H in one order. That choice matters: for one Ru precursor, adding other cycles' carbon fragments cut the growth 7 to 600 times, and the precursor's own deposition thousands of times. The co-reactant by itself runs on all this cycle's steps, which depend on the precursor's ligands, so its own deposit, and whether growth counts as self-limited, can differ greatly between cycles on one face.", "rates": "Harmonic transition-state theory, on the adsorbates' own modes less a saddle's lowest, with those under 50 cm⁻¹ raised to that, and ideal gases with their full entropy. There's no tunnelling, and equivalent paths count once. Diffusion and a molecule's landing in its adsorbed state are assumed to have no barrier. An atom joins or leaves a solid, with no barrier, as a bare adatom. On a flat face a lone one usually lies well above the solid, so the last ligand may leave more easily at a real step or island. A metal atom can also do so with one of the face's O, as at a kink, and in a further run with one halogen. Either can give etching, which may or may not be real. Where DFT's layers of a compound film's own elements, or of Al or Zn, gather into islands, atoms also pass straight between those and the solids, which can speed etching as well as growth, though a step's values are a lone adatom's. Other atoms first have to leave theirs.", "simulation": "Our own mean-field rate equations, with 15 sites a nm² and nothing fitted to measurements, ran from the clean face for up to 100 cycles. Residues can go on building up for thousands, so even a growth that isn't marked as still changing may later fall, or stop. By-products never return, one with a metal, Si or B but no C or H leaves no faster than its vapour pressure in that functional allows (where it isn't also a reactant, and the calculated solids and 100 Pa of O2 can make it up; RPBE's is often many powers of ten above the others', and can give false etching), and the face keeps its structure. In a cycle, residues stay on top and block the face, and a solid that their chemical potentials favour is only noted. The precursor was also run by itself, on the steps that all its cycles on this face share, and once more with its metal's carbides, nitrides, oxides and phosphides free to grow and one atomic layer of the film within reach. Any carbon of its own can also become graphite, with no barrier, in a third such run, and in no other. In those three its own O, and its N except on a nitride, are crowded as its other fragments are. No other solid has a surface of its own, so the model can miss the growth of an oxide that ends a real window. The cycles ended sooner only where they repeated exactly, or were very slow to integrate. Any others are marked as still changing if their deposit varied by over 5% plus 0.005 atoms a nm² in the last 30, unless they swing. A swing's mean can depend on the time steps. The metal and each calculated compound of the film's two elements can grow, with no barrier to nucleation or to mixing, though a bare metal atom reaches a compound only through its pure solid, and one atomic layer of the earlier film can react in each cycle, or in the whole of a reactant's run by itself. Many windows rest on that depth. Bare foreign adatoms that are under 1e-20 a site name no solid, unless the face also holds islands of them, or bare carbon chains.", "crowding": "A fragment's binding weakens as in DFT's layers of it, or of one with the same two or more atoms other than H, and steeply beyond the densest, which a small cell can make too sharp for a large ligand. Any other, and NH3, is raised by the layer's spreading pressure times its van der Waals footprint, and if it's volatile by at most its binding. Any attraction in DFT's layers is left out, unless single atoms gather into islands. A gas with a calculated vapour pressure counts as volatile above 1e-4 Pa, a sharp switch that can itself start or stop the growth. Only this cycle's own layers lend their curves, so another cycle on this face may crowd the same fragment differently. A molecule that may lie on top of the layer takes almost no room, so one that evaporates slowly can pile up past a layer. A metal complex's saddle is raised as its reactants are, and any other by the mean of its two sides. There are no hydrogen bonds between unlike species, so NH3 and H2O are hindered too much. In 5678 of our rev-vdW-DF2 calculations of a fragment or a saddle in a layer of another, made after this rule was chosen, the mean rise was 0.52 eV, and 0.80 eV by this rule, whose mean error was 0.50 eV (77% of the rises' mean size). 40% of those layers were of O, CO, Cl or F, and 75% on pure metals. A full layer can jam, since a step's products need their whole size in it, which can give a false lack of growth. Growth can be very sensitive to those sizes: making one residue 7% smaller cut one cycle's a hundredfold, and giving fragments that differ only in H their own sizes, in place of one, moved some onsets by over 200 K, in several functionals alike. The model also assumes that H crowds only H, that bare metal atoms crowd only each other, that a co-reactant's own O, N, halogen, Si, B, Al or Zn species crowd only each other (but for O beside a halide or oxide precursor), and that all the rest crowd each other. In DFT's layers those groups do crowd each other. The assumption stands in for a real layer's defects and for reactions on top of it, so the groups' amounts can add up to more than a real face holds. One further run has a single group. Where a layer was calculated in two cells, and its lone fragment binds more strongly in the wider one than in the narrower, that gain is left out, as is any smaller repulsion."}, "checks_against_measurements": ["This model missed our pass mark against published processes (70% of each outcome right, and temperatures within 50 K, better than guessing their median and 75% in order). So did an earlier version, whose cases guided its changes. It ran at its own doses, on flat faces, and is fitted to no case, but wasn't built blind to any. Growth counted, self-limited or not, at any temperature that the paper tried, unless one foreign solid stayed favoured. The figures are rev-vdW-DF2's. Its new cases are too few for a pass. Of 6 processes that grew the metal, it grew it in 3, but all of those are just old cases with one more dose. In 6 that grew an oxide or a nitride, it grew no metal, but nothing else either. For 7 precursors, its temperatures of decomposition were a mean 219 K from the published ones (42% of the absolute temperature; +162 K with its sign), or 120 K (23%; +40 K) if their carbon can become graphite, against 85 K for guessing their median. Many of the published ones are only upper bounds, and one is disputed. On the old cases, which are no test of the changes, it grew the metal in 19 of the 24 that did (RPBE in 4, and rev-vdW-DF2 in 2 if every adsorbate crowds every other), and wrongly in 3 of the 11 that didn't. It was off by 78 K (16%; +58 K) in 18 lowest reported temperatures of growth, against 47 K for guessing, and by 267 K (50%; +255 K) in 8 of decomposition, or 126 K (24%; +37 K) with graphite, against 86 K. Temperatures outside 50 to 650 °C count as those ends, and without graphite 9 of the 15 precursors didn't decompose below 650 °C. Most of the processes that grew the metal burn the ligands of Ru, Rh or Ir, and none confirms the model's growth from a chloride, or of a silicide or an aluminide.", "Against the tabulated enthalpies of 26 whole reactions of 12 precursors (halides, carbonyls and RuO₄), for each molecule of precursor, the mean absolute error was 1.57 eV (47% of the mean size) in rev-vdW-DF2, 1.59 (47%) in r²SCAN+rVV10, 1.94 (57%) in optB88-vdW and 1.76 (52%) in RPBE. Every one was too far uphill in every method, so the methods' spread doesn't show this error. VASP repeated three of them in all but RPBE, and was a further 0.05 to 0.36 eV uphill (2% to 13% of the error). In rev-vdW-DF2, 93 differences between them of over 0.3 eV (5.1 on average) were 15% off, and 95% had the right sign. So rev-vdW-DF2 missed our pass mark (0.5 eV and 15%). For 3 that burn two precursors' ligands, the mean absolute error was 5.53 eV (8.9% of the mean size) in rev-vdW-DF2, 4.46 (7.1%) in r²SCAN+rVV10, 5.67 (9.1%) in optB88-vdW and 4.88 (7.8%) in RPBE. So rev-vdW-DF2 missed our pass mark (the same).", "Against 15 barriers of small molecules on Ru, Rh, Ir and NiAl, derived from measurements (three are those of functionals that match molecular beams, one of them RPBE), the mean absolute error was 0.41 eV (46% of the mean size) in rev-vdW-DF2, 0.50 (55%) in r²SCAN+rVV10, 0.35 (39%) in optB88-vdW and 0.16 (18%) in RPBE. On average rev-vdW-DF2 put the 7 from the gas 0.56 eV (77%) too low, the 5 splittings on the surface 0.29 eV (31%) too low and the 3 recombinations 0.28 eV (22%) too high. In rev-vdW-DF2, 29 differences between them of over 0.2 eV (0.87 on average) were 58% off, and 86% had the right sign. So rev-vdW-DF2 missed our pass mark (0.2 eV and 25%, with differences under 50% off and 85% right in sign). RPBE met it. Trends between faces are barely tested. No measured case had a halogen, a precursor or a large ligand, or was on Mo or a silicide.", "Against 9 binding energies of H, O and small molecules on Ru, Rh and Ir, derived from measurements, the mean absolute error was 0.33 eV (29% of the mean size) in rev-vdW-DF2, 0.49 (43%) in r²SCAN+rVV10, 0.33 (29%) in optB88-vdW and 0.29 (25%) in RPBE. In rev-vdW-DF2, all of them were too strong. RPBE's error is mostly that of NH₃ and two alkanes, which it binds too weakly or not at all. In rev-vdW-DF2, 7 differences between them of over 0.2 eV (0.61 on average) were 25% off, and 100% had the right sign. So rev-vdW-DF2 missed our pass mark (0.2 eV and 25%, with differences under 50% off and 85% right in sign). Trends between faces are barely tested. No measured case had a halogen, a precursor or a large ligand, or was on Mo or a compound."], "this_network": {"fragments": 67, "steps": {"with a saddle": 109, "dropped, since a fragment of theirs falls apart by itself": 1}, "layers": 16}, "how_steps_are_given": "Each functional's list is the reaction energy and the barrier (electronic, in eV), and log10 of the rate constant per second at 200, 300 and 400 °C. All are for the bare face, and count from reactants that lie apart, so crowding changes them. A rate is the constant times each reactant's coverage, and a landing's is for one site at its dose's pressure. The bonds and the prefactor are rev-vdW-DF2's, and the prefactor goes with the electronic barrier at 300 °C. The lists of fastest steps rank only scissions, chosen transfers and desorption, and not additions or most other reverse steps, which may be faster.", "cycle": {"simulation": "rev-vdW-DF2's at 400 °C", "outcome": "etching, with solid C favoured; a dose converts or removes nearly all of the main solid within reach, so the amounts may depend on that assumed depth", "route": "A closed route for one unit of film, which doesn't run at any useful rate. It's pieced together from the commonest steps in any of that simulation's cycles, with a preference for taking up a co-reactant and for ordinary by-products. On balance this route takes up no H2.", "net": {"reaction": "13/6 [Al(N(CH3)2)3]2(g) + TiCl4(g) → Al3Ti(s) + 4/3 AlCl3(g) + 13 CH3NCH2(g) + 13/2 H2(g)", "electronic energy, and free energy at 200, 300 and 400 °C with each gas at 1 bar, in eV": {"rev-vdW-DF2": [22.13, 6.49, 3.75, 1.0], "r²SCAN+rVV10": [24.28, 8.64, 5.89, 3.14], "optB88-vdW": [23.05, 7.42, 4.67, 1.92], "RPBE": [16.27, 0.63, -2.11, -4.87]}, "agreement": "The functionals disagree on the sign at 300 °C, where they differ by up to 8.00 eV, or 195% of its mean size.", "by_other_methods": {"about": "Enthalpy at 298 K, partly from measurement. The gases and the solid's free atoms are in each method, in Gaussians, with rev-vdW-DF2's vibrations. The atoms condense by their elements' measured enthalpies of sublimation (CRC Handbook, 2000), and a compound forms from its elements in rev-vdW-DF2. It has no spin–orbit coupling, whose lowering of a heavy atom would put deposition further downhill. No rate or simulation uses it. Against the tabulated enthalpies of 12 reductions of gaseous halides and oxides by H₂, the mean absolute error was 0.46 eV (20% of the mean size) in ωB97M-V, 0.55 (23%) in ωB97M(2) and 0.35 (15%) in CCSD(T). So ωB97M-V missed our pass mark (0.5 eV and 15%). On the 26 reactions by which the slabs' methods were checked, the mean absolute error was 0.72 eV (21% of the mean size) in ωB97M-V, 0.85 (25%) in ωB97M(2) and 0.32 (9.4%) in CCSD(T). On the 3 that burn ligands, the mean absolute error was 1.68 eV (2.7% of the mean size) in ωB97M-V, 1.68 (2.7%) in ωB97M(2) and 0.32 (2.1%) in CCSD(T) (on the 1 that gave a value). No scored case had Rh or Ir.", "enthalpy_at_25_°C_eV": {"ωB97M-V": 20.9, "ωB97M(2)": 21.07}}}, "doses": [{"dose": "TiCl4", "sum": "13/3 Al(s) + TiCl4(g) → Al3Ti(s) + 4/3 AlCl3(g)", "steps": [{"step": "TiCl4(g) → TiCl4*", "rev-vdW-DF2": [-2.34, 0.0, 3.8, 3.7, 3.7], "r²SCAN+rVV10": [-2.47, 0.0, 3.8, 3.7, 3.7], "optB88-vdW": [-2.37, 0.0, 3.8, 3.7, 3.7], "RPBE": [-1.07, 0.0, 3.8, 3.7, 3.7]}, {"step": "Al(s) → Al*", "times": "13/3", "reaction_energy_eV": {"rev-vdW-DF2": 0.03, "r²SCAN+rVV10": 0.07, "optB88-vdW": 0.0, "RPBE": 0.03}}, {"step": "TiCl4* + Al* → TiCl3* + AlCl*", "rev-vdW-DF2": [0.13, 0.75, 5.3, 6.7, 7.7], "r²SCAN+rVV10": [-0.03, 0.77, 5.1, 6.5, 7.5], "optB88-vdW": [0.12, 0.76, 5.2, 6.6, 7.6], "RPBE": [-0.1, 0.82, 4.6, 6.1, 7.2], "bonds_at_the_saddle": "Ti–Cl 2.98 Å, Cl–Al 2.45 Å", "log10_prefactor": 13.3}, {"step": "TiCl3* → TiCl2* + Cl*", "rev-vdW-DF2": [0.28, 0.37, 9.0, 9.6, 10.1], "r²SCAN+rVV10": [0.3, 0.37, 8.9, 9.6, 10.1], "optB88-vdW": [0.28, 0.36, 9.1, 9.7, 10.2], "RPBE": [0.18, 0.3, 9.6, 10.2, 10.6], "bonds_at_the_saddle": "Ti–Cl 3.31 Å", "log10_prefactor": 12.9}, {"step": "TiCl2* → TiCl* + Cl*", "rev-vdW-DF2": [0.64, 0.84, 4.1, 5.6, 6.7], "r²SCAN+rVV10": [0.57, 0.79, 4.5, 6.0, 7.0], "optB88-vdW": [0.64, 0.84, 4.1, 5.6, 6.7], "RPBE": [0.4, 0.66, 5.9, 7.2, 8.0], "bonds_at_the_saddle": "Ti–Cl 3.15 Å", "log10_prefactor": 13.0}, {"step": "TiCl* → Ti* + Cl*", "rev-vdW-DF2": [0.92, 0.99, 1.9, 3.7, 5.0], "r²SCAN+rVV10": [1.03, 1.12, 0.5, 2.6, 4.0], "optB88-vdW": [0.92, 0.97, 2.1, 3.9, 5.2], "RPBE": [1.07, 1.11, 0.6, 2.7, 4.1], "bonds_at_the_saddle": "Ti–Cl 3.93 Å", "log10_prefactor": 12.4}, {"step": "Al* + Cl* → AlCl*", "times": "1/3", "rev-vdW-DF2": [-0.28, 0.4, 8.4, 9.2, 9.7], "r²SCAN+rVV10": [-0.35, 0.49, 7.5, 8.4, 9.0], "optB88-vdW": [-0.28, 0.39, 8.5, 9.2, 9.7], "RPBE": [-0.33, 0.39, 8.5, 9.2, 9.7], "bonds_at_the_saddle": "Al–Cl 2.77 Å", "log10_prefactor": 12.7}, {"step": "AlCl* + Cl* → AlCl2*", "times": "4/3", "rev-vdW-DF2": [-0.34, 0.02, 12.2, 12.2, 12.2], "r²SCAN+rVV10": [-0.35, 0.05, 11.9, 12.0, 12.0], "optB88-vdW": [-0.34, 0.02, 12.2, 12.2, 12.3], "RPBE": [-0.27, 0.07, 11.7, 11.8, 11.9], "bonds_at_the_saddle": "Al–Cl 3.19 Å", "log10_prefactor": 12.4}, {"step": "AlCl2* + Cl* → AlCl3*", "times": "4/3", "rev-vdW-DF2": [-0.2, 0.04, 11.8, 11.9, 11.9], "r²SCAN+rVV10": [-0.23, 0.05, 11.6, 11.7, 11.8], "optB88-vdW": [-0.22, 0.03, 11.8, 11.9, 11.9], "RPBE": [-0.14, 0.11, 11.0, 11.2, 11.4], "bonds_at_the_saddle": "Al–Cl 3.10 Å", "log10_prefactor": 12.2}, {"step": "AlCl3* → AlCl3(g)", "times": "4/3", "rev-vdW-DF2": [2.06, 2.06, -4.8, -1.2, 1.4], "r²SCAN+rVV10": [2.14, 2.14, -5.7, -1.9, 0.8], "optB88-vdW": [2.05, 2.05, -4.6, -1.0, 1.5], "RPBE": [1.22, 1.22, 4.2, 6.3, 7.7], "log10_prefactor": 17.0}, {"step": "Ti* → Ti(s)", "reaction_energy_eV": {"rev-vdW-DF2": -0.8, "r²SCAN+rVV10": -0.58, "optB88-vdW": -0.79, "RPBE": -0.67}}, {"step": "1/3 Ti(s) + Al* → 1/3 Al3Ti(s)", "times": "3", "reaction_energy_eV": {"rev-vdW-DF2": -0.56, "r²SCAN+rVV10": -0.66, "optB88-vdW": -0.54, "RPBE": -0.55}}]}, {"dose": "Al(N(CH3)2)3", "sum": "13/6 [Al(N(CH3)2)3]2(g) → 13/3 Al(s) + 13 CH3NCH2(g) + 13/2 H2(g)", "steps": [{"step": "[Al(N(CH3)2)3]2(g) → 2 Al(N(CH3)2)3*", "times": "13/6", "rev-vdW-DF2": [-3.46, 0.0, 4.7, 4.6, 4.3], "r²SCAN+rVV10": [-3.59, 0.0, 4.7, 4.6, 4.5], "optB88-vdW": [-3.37, 0.0, 4.7, 4.6, 4.5], "RPBE": [-1.0, 0.0, -0.3, -1.9, -4.0]}, {"step": "Al(N(CH3)2)3* → Al(N(CH3)2)2* + N(CH3)2*", "times": "13/3", "rev-vdW-DF2": [-0.44, 0.67, 6.0, 7.2, 8.1], "r²SCAN+rVV10": [-0.44, 0.78, 4.8, 6.3, 7.3], "optB88-vdW": [-0.38, 0.69, 5.8, 7.1, 8.0], "RPBE": [-0.58, 0.65, 6.3, 7.4, 8.3], "bonds_at_the_saddle": "Al–N 3.37 Å", "log10_prefactor": 13.1}, {"step": "Al(N(CH3)2)2* → Al(N(CH3)2)* + N(CH3)2*", "times": "13/3", "rev-vdW-DF2": [0.6, 1.16, 1.7, 3.9, 5.4], "r²SCAN+rVV10": [0.65, 1.28, 0.4, 2.8, 4.4], "optB88-vdW": [0.63, 1.17, 1.7, 3.8, 5.3], "RPBE": [0.62, 1.12, 2.2, 4.2, 5.7], "bonds_at_the_saddle": "Al–N 3.14 Å", "log10_prefactor": 14.1}, {"step": "Al(N(CH3)2)* → Al* + N(CH3)2*", "times": "13/3", "rev-vdW-DF2": [-0.17, 0.66, 6.7, 7.9, 8.8], "r²SCAN+rVV10": [-0.17, 0.79, 5.4, 6.8, 7.8], "optB88-vdW": [-0.19, 0.63, 7.1, 8.2, 9.0], "RPBE": [-0.2, 0.54, 8.0, 9.0, 9.7], "bonds_at_the_saddle": "Al–N 3.10 Å", "log10_prefactor": 13.7}, {"step": "N(CH3)2* → CH3NCH2* + H*", "times": "13", "rev-vdW-DF2": [0.84, 1.24, 1.4, 3.4, 4.8], "r²SCAN+rVV10": [0.94, 1.33, 0.4, 2.6, 4.1], "optB88-vdW": [0.82, 1.31, 0.6, 2.8, 4.3], "RPBE": [1.16, 1.48, -1.1, 1.3, 3.1], "bonds_at_the_saddle": "C–H 1.60 Å", "log10_prefactor": 14.3}, {"step": "CH3NCH2* → CH3NCH2(g)", "times": "13", "rev-vdW-DF2": [1.36, 1.36, 4.2, 6.6, 8.2], "r²SCAN+rVV10": [1.42, 1.42, 3.6, 6.1, 7.8], "optB88-vdW": [1.43, 1.43, 3.5, 6.0, 7.8], "RPBE": [0.39, 0.39, 13.0, 13.1, 13.1], "log10_prefactor": 18.6}, {"step": "2 H* → H2*", "times": "13/2", "note": "Its top is the highest of several saddles.", "rev-vdW-DF2": [0.25, 0.7, 6.2, 7.6, 8.6], "r²SCAN+rVV10": [0.32, 0.78, 5.4, 7.0, 8.1], "optB88-vdW": [0.21, 0.68, 6.4, 7.8, 8.8], "RPBE": [-0.02, 0.54, 7.9, 9.1, 9.9], "bonds_at_the_saddle": "H–H 0.78 Å", "log10_prefactor": 13.8}, {"step": "H2* → H2(g)", "times": "13/2", "rev-vdW-DF2": [0.05, 0.05, 11.3, 11.2, 11.1], "r²SCAN+rVV10": [0.05, 0.05, 11.3, 11.2, 11.2], "optB88-vdW": [0.06, 0.06, 11.1, 11.1, 11.0], "RPBE": [-0.01, 0.0, 11.9, 11.8, 11.6], "log10_prefactor": 11.7}, {"step": "Al* → Al(s)", "times": "13/3", "reaction_energy_eV": {"rev-vdW-DF2": -0.03, "r²SCAN+rVV10": -0.07, "optB88-vdW": 0.0, "RPBE": -0.03}}]}]}, "competing_reactions": {"fastest_steps_of_each_reactant_and_ligand": {"TiCl4*": [{"step": "TiCl4* → TiCl3* + Cl*", "rev-vdW-DF2": [0.41, 0.56, 7.5, 8.5, 9.2], "r²SCAN+rVV10": [0.31, 0.51, 8.0, 9.0, 9.6], "optB88-vdW": [0.4, 0.54, 7.7, 8.7, 9.4], "RPBE": [0.24, 0.4, 9.2, 9.9, 10.4], "bonds_at_the_saddle": "Ti–Cl 4.12 Å", "log10_prefactor": 13.5}, {"step": "TiCl4* + Al* → TiCl3* + AlCl*", "values": "as above"}, {"step": "Al(N(CH3)2)2* + TiCl4* → Al(N(CH3)2)2Cl* + TiCl3*", "rev-vdW-DF2": [0.08, 0.71, 5.2, 6.5, 7.4], "r²SCAN+rVV10": [-0.06, 0.79, 4.3, 5.7, 6.8], "optB88-vdW": [0.04, 0.68, 5.5, 6.7, 7.7], "RPBE": [0.08, 0.92, 2.9, 4.6, 5.8], "bonds_at_the_saddle": "Ti–Cl 2.57 Å, Al–Cl 2.87 Å", "log10_prefactor": 12.7}, {"step": "TiCl4* → TiCl4(g)", "rev-vdW-DF2": [2.34, 2.34, -6.8, -2.7, 0.2], "r²SCAN+rVV10": [2.47, 2.47, -8.2, -3.8, -0.7], "optB88-vdW": [2.37, 2.37, -7.2, -3.0, 0.0], "RPBE": [1.07, 1.07, 6.7, 8.5, 9.7], "log10_prefactor": 17.9}], "Al(N(CH3)2)3*": [{"step": "Al(N(CH3)2)3* → Al(N(CH3)2)2* + N(CH3)2*", "values": "as above"}, {"step": "Al(N(CH3)2)3* + TiCl4* → Al(N(CH3)2)3Cl* + TiCl3*", "rev-vdW-DF2": [0.55, 1.27, -0.2, 2.2, 3.9], "r²SCAN+rVV10": [0.49, 1.4, -1.5, 1.1, 3.0], "optB88-vdW": [0.46, 1.17, 0.9, 3.1, 4.7], "RPBE": [0.6, 1.26, 0.0, 2.4, 4.1], "bonds_at_the_saddle": "Ti–Cl 3.15 Å, Al–Cl 2.82 Å", "log10_prefactor": 13.4}, {"step": "Al(N(CH3)2)3* → Al(N(CH3)2)3(g)", "rev-vdW-DF2": [2.68, 2.68, -8.0, -3.2, 0.2], "r²SCAN+rVV10": [2.85, 2.85, -9.8, -4.7, -1.1], "optB88-vdW": [2.7, 2.7, -8.3, -3.4, 0.0], "RPBE": [0.92, 0.92, 10.7, 12.2, 13.1], "log10_prefactor": 20.4}], "H2*": [{"step": "H2* → H2(g)", "values": "as above"}, {"step": "H2* → 2 H*", "note": "Its top is the highest of several saddles.", "rev-vdW-DF2": [-0.25, 0.45, 5.3, 6.2, 6.7], "r²SCAN+rVV10": [-0.32, 0.46, 5.3, 6.2, 6.7], "optB88-vdW": [-0.21, 0.47, 5.2, 6.0, 6.6], "RPBE": [0.02, 0.55, 4.3, 5.3, 6.0], "bonds_at_the_saddle": "H–H 0.78 Å", "log10_prefactor": 10.2}, {"step": "H2* + Cl* → HCl* + H*", "note": "Its top is the highest of several saddles.", "rev-vdW-DF2": [1.07, 1.28, -3.1, -0.9, 0.6], "r²SCAN+rVV10": [1.09, 1.31, -3.4, -1.2, 0.4], "optB88-vdW": [1.15, 1.38, -4.1, -1.8, -0.1], "RPBE": [1.1, 1.41, -4.5, -2.1, -0.4], "bonds_at_the_saddle": "H–H 1.30 Å, H–Cl 1.42 Å", "log10_prefactor": 10.3}], "N(CH3)2*": [{"step": "N(CH3)2* → CH3NCH2* + H*", "values": "as above"}]}, "the_precursor_alone": {"about": "One dose and purge of the precursor on the clean face at 400 °C, in rev-vdW-DF2's simulation.", "gases_given_off_less_taken_up_per_nm2": {"TiCl3(g)": 53, "TiCl4(g)": -49, "AlCl3(g)": 11, "AlCl(g)": 0.088}, "left_on_each_nm2": {"Cl*": 4.6}, "one_of_its_routes": "1/12 Al3Ti(s) + TiCl4(g) → 1/4 AlCl3(g) + 13/12 TiCl3(g)", "steps": [{"step": "TiCl4(g) → TiCl4*", "values": "as above"}, {"step": "TiCl4* → TiCl3* + Cl*", "values": "as above"}, {"step": "TiCl3* → TiCl3(g)", "times": "13/12", "rev-vdW-DF2": [2.64, 2.64, -9.6, -4.9, -1.6], "r²SCAN+rVV10": [2.69, 2.69, -10.2, -5.4, -2.0], "optB88-vdW": [2.62, 2.62, -9.4, -4.7, -1.5], "RPBE": [1.54, 1.54, 2.1, 4.7, 6.6], "log10_prefactor": 18.3}, {"step": "1/3 Al3Ti(s) → 1/3 Ti(s) + Al*", "times": "1/4", "reaction_energy_eV": {"rev-vdW-DF2": 0.56, "r²SCAN+rVV10": 0.66, "optB88-vdW": 0.54, "RPBE": 0.55}}, {"step": "Ti(s) → Ti*", "times": "1/12", "reaction_energy_eV": {"rev-vdW-DF2": 0.8, "r²SCAN+rVV10": 0.58, "optB88-vdW": 0.79, "RPBE": 0.67}}, {"step": "Al* + Cl* → AlCl*", "times": "1/4", "values": "as above"}, {"step": "AlCl* + Cl* → AlCl2*", "times": "1/4", "values": "as above"}, {"step": "AlCl2* + Cl* → AlCl3*", "times": "1/4", "values": "as above"}, {"step": "AlCl3* → AlCl3(g)", "times": "1/4", "values": "as above"}, {"step": "Ti* + Cl* → TiCl*", "times": "1/12", "rev-vdW-DF2": [-0.92, 0.07, 11.9, 12.0, 12.1], "r²SCAN+rVV10": [-1.03, 0.1, 11.6, 11.7, 11.9], "optB88-vdW": [-0.92, 0.05, 12.1, 12.1, 12.2], "RPBE": [-1.07, 0.04, 12.2, 12.2, 12.3], "bonds_at_the_saddle": "Ti–Cl 3.93 Å", "log10_prefactor": 12.6}, {"step": "TiCl* + Cl* → TiCl2*", "times": "1/12", "rev-vdW-DF2": [-0.64, 0.2, 10.5, 10.9, 11.2], "r²SCAN+rVV10": [-0.57, 0.22, 10.3, 10.7, 11.0], "optB88-vdW": [-0.64, 0.2, 10.6, 10.9, 11.2], "RPBE": [-0.4, 0.26, 9.9, 10.4, 10.7], "bonds_at_the_saddle": "Ti–Cl 3.15 Å", "log10_prefactor": 12.7}, {"step": "TiCl2* + Cl* → TiCl3*", "times": "1/12", "rev-vdW-DF2": [-0.28, 0.08, 11.4, 11.6, 11.7], "r²SCAN+rVV10": [-0.3, 0.08, 11.5, 11.6, 11.7], "optB88-vdW": [-0.28, 0.07, 11.5, 11.7, 11.8], "RPBE": [-0.18, 0.13, 11.0, 11.2, 11.4], "bonds_at_the_saddle": "Ti–Cl 3.31 Å", "log10_prefactor": 12.3}]}, "by_thermodynamics": {"about": "Each reactant's most favourable overall reaction by itself or with the film, whatever its rate, among the calculated solids and this network's gases, by rev-vdW-DF2's free energy at 300 °C.", "TiCl4": "none", "Al(N(CH3)2)3": {"reaction": "12 Al3Ti(s) + [Al(N(CH3)2)3]2(g) → 6 AlN(s) + 12 TiC(s) + 32 Al(s) + 18 H2(g)", "electronic energy, and free energy at 200, 300 and 400 °C with each gas at 1 bar, in eV": {"rev-vdW-DF2": [-12.85, -26.69, -28.69, -30.73], "r²SCAN+rVV10": [-12.94, -26.78, -28.79, -30.83], "optB88-vdW": [-14.06, -27.9, -29.91, -31.94], "RPBE": [-6.8, -20.64, -22.64, -24.68]}, "agreement": "The functionals agree on the sign at 300 °C, where they differ by up to 7.27 eV, or 26% of its mean size."}, "H2": "none"}, "decomposition_in_the_gas": {"method": "Single points in Gaussian bases in our DFT code, on PBE0-D3(BJ) structures, for the single steps that a search with the learned potential OrbMol-v2 found likeliest. Saddles have transition-state theory's rates, and bonds that break without one a ceiling, from rejoining at every collision. The rates are for 10 Pa of the vapour in 100 Pa of N2, and are forward ones alone, so less is lost where the products rejoin. Surfaces, chains and routes of several steps aren't counted, and can be far faster. Against 5 measured rates of silanes' and aluminium alkyls' eliminations at high pressure, the rates were off by a mean factor of 18.1 in ωB97M-V, 19.8 in PBE0-D3(BJ) and 86.0 in r²SCAN-D4. As free-energy barriers, in ωB97M-V, 8 differences between them of over 0.2 eV (0.68 on average) were 29% off, and 100% had the right sign. So ωB97M-V missed our pass mark (tenfold, with differences under 50% off and 85% right in sign). No transition metal's rate was checked, nor the slowing at low pressure. These rates aren't in the simulation.", "TiCl4": {"fastest_at_400_°C": "TiCl4 → TiCl3 + Cl", "log10 of a ceiling on the calculated channels' forward rate per second at 200, 300 and 400 °C": {"ωB97M-V": [-22.1, -15.8, -11.4], "PBE0-D3(BJ)": [-23.9, -17.2, -12.6], "r²SCAN-D4": [-27.6, -20.2, -15.1], "ωB97M(2)": [-24.8, -17.9, -13.2], "CCSD(T)": [-24.4, -17.6, -13.0]}}, "Al(N(CH3)2)3": {"fastest_at_400_°C": "Al(N(CH3)2)3 → AlH(N(CH3)2)2 + CH3NCH2", "doubts": ["These are the rates of the route through single Al(N(CH3)2)3 alone, and neither the vapour's rate nor a ceiling on it: at 300 °C it's mostly oligomers, which may decompose far faster by themselves.", "Some of these results are doubtful; see the notes after them."], "log10 of the calculated channels' forward rate per second at 200, 300 and 400 °C": {"ωB97M-V": [-10.5, -5.0, -1.2], "PBE0-D3(BJ)": [-9.6, -4.3, -0.5], "r²SCAN-D4": [-8.3, -3.2, 0.4], "ωB97M(2)": [-10.5, -5.0, -1.2], "CCSD(T)": [-10.8, -5.3, -1.4]}, "notes_on_the_results": {"doubts": ["The splitting of Al2(N(CH3)2)6 isn't counted as decomposition. In ωB97M-V, under 0.1% of the formula units in 10 Pa are single Al(N(CH3)2)3 at 100 °C, and 16.8% at 400 °C. The total lacks their reactions with each other, and the oligomers' own channels."]}}, "H2": {"fastest_at_400_°C": "H2 → 2 H", "log10 of a ceiling on the calculated channels' forward rate per second at 200, 300 and 400 °C": {"ωB97M-V": [-39.8, -31.6, -25.8], "PBE0-D3(BJ)": [-38.0, -30.1, -24.5], "r²SCAN-D4": [-39.4, -31.3, -25.6], "ωB97M(2)": [-39.8, -31.6, -25.8], "CCSD(T)": [-40.2, -31.9, -26.1]}}}}, "simulated_growth": {"about": "Simulated every 25 °C. Growth is the metal's atoms a nm² in the last cycle, and counts from 0.15. It's unlimited, as in chemical vapour deposition, if it's over 30 or if a dose of the precursor by itself still deposits over a quarter as much after 200 to 1,900 s of it, on the shared steps, which lack any traps or routes that this cycle's add. That deposit may then still be changing, by tenfold or more. What one reactant deposits otherwise is named at about that share, and etching is a net loss of the metal. Such rates assume an endless supply of gas. Self-limited growth needn't be saturated, since the cycle may clear the residues that stop a reactant by itself. A window is where growth is self-limited, the metal's share of the deposit is within 9 at.% of the film's, the precursor doesn't go on depositing with its residues, and no foreign solid is named. One is named only if it's favoured at the end of every dose (in unlimited growth, of the precursor's), among the elements and the incomplete set of compounds, nearly all binary, that were calculated. The face also has to hold over one atom a nm² of each of its foreign elements, even if only in whole ligands, so a solid may be favoured within a window too. Of several, the one that gains most for each of its atoms is named, though another may be more stable. All four functionals put every checked deposition from a halide, a carbonyl or RuO4 too far uphill, by about half of its enthalpy's mean size, so a lack of growth, or etching, may be false even where they agree.", "doubt": "TiCl3 leaves as fast as its vapour pressure in the model allows at 175 to 200 °C in rev-vdW-DF2; 200 to 250 °C in r²SCAN+rVV10; 225 to 275 °C in optB88-vdW. That rate is an upper bound, and the pressure can be several powers of ten off, so any etching, onset or end of growth there is unsure. In rev-vdW-DF2 at 350 to 400 °C a dose converts or removes nearly all of the main solid in the one layer within reach, so with a deeper reach it might go on. Near or below the simulated amounts of C* and N*, DFT's layers rebuild the face or react, so their saturation is unsure, and a real face may go on reacting.", "rev-vdW-DF2": {"outcomes": {"50 to 125 °C": "no growth of Al3Ti, with solid TiC favoured", "150 to 200 °C": "no growth of Al3Ti, with solid TiN favoured", "225 °C": "no growth of Al3Ti, with solid TiC favoured", "250 °C": "no growth of Al3Ti, with solid TiN favoured", "275 to 325 °C": "etching, with solid TiN favoured", "350 °C": "etching, with solid TiN favoured; a dose converts or removes nearly all of the main solid within reach, so the amounts may depend on that assumed depth", "375 to 400 °C": "etching, with solid C favoured; a dose converts or removes nearly all of the main solid within reach, so the amounts may depend on that assumed depth", "425 to 475 °C": "etching; a dose converts or removes nearly all of the main solid within reach, so the amounts may depend on that assumed depth; the co-reactant by itself, from the clean face, goes on depositing its own metal", "500 to 575 °C": "etching, with solid C favoured; a dose converts or removes nearly all of the main solid within reach, so the amounts may depend on that assumed depth; the co-reactant by itself, from the clean face, goes on depositing its own metal", "600 °C": "etching; a dose converts or removes nearly all of the main solid within reach, so the amounts may depend on that assumed depth; the co-reactant by itself, from the clean face, goes on depositing its own metal", "625 to 650 °C": "the cycles deposit an excess of the co-reactant's metal; a dose converts or removes nearly all of the main solid within reach, so the amounts may depend on that assumed depth; the co-reactant by itself, from the clean face, goes on depositing its own metal"}, "°C": [100, 150, 200, 250, 300, 350, 400], "Ti in a cycle": [0.028, 0, 0, -0.038, -0.78, -3.8, -3.8], "Al in a cycle": [0, 0, 0, -0.12, -2.3, -11, -11], "Ti from the precursor alone": [0, 0, -0.073, "etches all within reach", "etches all within reach", "etches all within reach", "etches all within reach"], "atoms from Al(N(CH3)2)3 alone, in one dose after a long exposure of the clean face": [0, 0, 0, 0.038, 0, 0.0061, 0.11], "still_changing_in_the_last_cycle": "75 to 100, 150 and 225 to 250 °C", "where_the_film_loses_almost_only_Al,_which_can't_last": "50 °C", "earlier_cycles_that_did_grow_where_the_last_doesn't,_if_ten_or_more": {"125 °C": 14, "175 °C": 20, "200 °C": 18, "225 °C": 25, "250 °C": 22}, "at_250_°C_where_the_cycles_give_no_growth": {"left_on_each_nm2": {"N*": 13, "C*": 3.6, "TiCl4*": 1.1, "TiCl3*": 0.13}}}, "r²SCAN+rVV10": {"outcomes": {"50 to 150 °C": "no growth of Al3Ti, with solid TiC favoured", "175 to 225 °C": "no growth of Al3Ti, with solid TiN favoured", "250 to 275 °C": "etching, with solid TiN favoured; the co-reactant by itself, from the clean face, goes on depositing its own metal", "300 to 325 °C": "etching, with solid TiN favoured; a dose converts or removes nearly all of the main solid within reach, so the amounts may depend on that assumed depth", "350 to 450 °C": "etching; a dose converts or removes nearly all of the main solid within reach, so the amounts may depend on that assumed depth", "475 to 650 °C": "etching; a dose converts or removes nearly all of the main solid within reach, so the amounts may depend on that assumed depth; the co-reactant by itself, from the clean face, goes on depositing its own metal"}, "°C": [100, 150, 200, 250, 300, 350, 400], "Ti in a cycle": [0, 0.05, -0.006, -0.48, -3.8, -3.8, -3.8], "Al in a cycle": [0, 0, -0.018, -1.4, -11, -11, -11], "Ti from the precursor alone": [0, 0, -0.12, "etches all within reach", "etches all within reach", "etches all within reach", "etches all within reach"], "atoms from Al(N(CH3)2)3 alone, in one dose after a long exposure of the clean face": [0, 0, 0.007, 0.23, 0, 0, 0], "still_changing_in_the_last_cycle": "175 °C", "earlier_cycles_that_did_grow_where_the_last_doesn't,_if_ten_or_more": {"150 °C": 17, "175 °C": 11, "200 °C": 13, "225 °C": 10}, "at_225_°C_where_the_cycles_give_no_growth": {"left_on_each_nm2": {"N*": 13, "TiCl4*": 1.6, "TiCl3*": 0.75, "C*": 0.2}}}, "optB88-vdW": {"outcomes": {"50 to 225 °C": "no growth of Al3Ti, with solid TiC favoured", "250 °C": "self-limited growth, with solid TiC favoured", "275 to 300 °C": "etching, with solid TiC favoured", "325 °C": "etching, with solid TiC favoured; a dose converts or removes nearly all of the main solid within reach, so the amounts may depend on that assumed depth", "350 to 450 °C": "etching, with solid C favoured; a dose converts or removes nearly all of the main solid within reach, so the amounts may depend on that assumed depth", "475 to 500 °C": "etching; a dose converts or removes nearly all of the main solid within reach, so the amounts may depend on that assumed depth", "525 °C": "etching, with solid C favoured; a dose converts or removes nearly all of the main solid within reach, so the amounts may depend on that assumed depth", "550 to 650 °C": "etching, with solid C favoured; a dose converts or removes nearly all of the main solid within reach, so the amounts may depend on that assumed depth; the co-reactant by itself, from the clean face, goes on depositing its own metal"}, "°C": [100, 150, 200, 250, 300, 350, 400], "Ti in a cycle": [0.019, 0.077, 0.089, 0.22, -1.5, -3.8, -3.8], "Al in a cycle": [-0.0094, 0, 0.035, 0.43, -4.4, -11, -11], "Ti from the precursor alone": [0, 0, -0.0094, "etches all within reach", "etches all within reach", "etches all within reach", "etches all within reach"], "still_changing_in_the_last_cycle": "75 to 125 and 175 to 275 °C", "where_the_film_loses_almost_only_Al,_which_can't_last": "50 °C", "earlier_cycles_that_did_grow_where_the_last_doesn't,_if_ten_or_more": {"125 °C": 17, "175 °C": 25, "200 °C": 40, "225 °C": 77}, "at_225_°C_where_the_cycles_give_no_growth": {"left_on_each_nm2": {"C*": 12, "N*": 9.9, "Al(N(CH3)2)2*": 0.44}, "most_limiting_step": "None was confirmed. Making N(CH3)2* → CH3NCH2* + H* ten times faster both ways raises the growth a few cycles later from 0.13 to 0.32, the most of 16 tried that pile up no residue, but that gain fades. Over the last 20 of 200 more cycles the mean growth is -0.015 with that haste, and -0.015 without. No other step was followed so long."}}, "RPBE": {"outcomes": {"50 to 100 °C": "no growth of Al3Ti, with solid TiC favoured", "125 °C": "etching, with solid TiC favoured", "150 to 175 °C": "etching", "200 to 350 °C": "etching; a dose converts or removes nearly all of the main solid within reach, so the amounts may depend on that assumed depth", "375 to 450 °C": "etching; a dose converts or removes nearly all of the main solid within reach, so the amounts may depend on that assumed depth; the co-reactant by itself, from the clean face, goes on depositing its own metal", "475 to 650 °C": "the cycles deposit an excess of the co-reactant's metal; a dose converts or removes nearly all of the main solid within reach, so the amounts may depend on that assumed depth; the co-reactant by itself, from the clean face, goes on depositing its own metal"}, "°C": [100, 150, 200, 250, 300, 350, 400], "Ti in a cycle": [-0.042, -0.44, -3.0, -3.8, -3.8, -3.8, -3.7], "Al in a cycle": [-0.12, -1.3, -9.0, -11, -11, -11, -11], "Ti from the precursor alone": [-0.025, "etches all within reach", "etches all within reach", "etches all within reach", "etches all within reach", "etches all within reach", "etches all within reach"], "atoms from Al(N(CH3)2)3 alone, in one dose after a long exposure of the clean face": [0, 0, 0, 0, 0, 0, 2.0], "earlier_cycles_that_did_grow_where_the_last_doesn't,_if_ten_or_more": {"100 °C": 16}, "at_100_°C_where_the_cycles_give_no_growth": {"left_on_each_nm2": {"N(CH3)2*": 1.8, "TiCl*": 0.31, "Al(N(CH3)2)2*": 0.28}}}, "rev-vdW-DF2, if every adsorbate crowds every other": {"50 to 75 °C": "no growth of Al3Ti", "100 to 225 °C": "no growth of Al3Ti, with solid TiC favoured", "250 to 275 °C": "no growth of Al3Ti, with solid TiN favoured", "300 to 325 °C": "etching, with solid TiN favoured", "350 °C": "etching, with solid C favoured; a dose converts or removes nearly all of the main solid within reach, so the amounts may depend on that assumed depth", "375 to 425 °C": "etching; a dose converts or removes nearly all of the main solid within reach, so the amounts may depend on that assumed depth", "450 to 650 °C": "etching; a dose converts or removes nearly all of the main solid within reach, so the amounts may depend on that assumed depth; the co-reactant by itself, from the clean face, goes on depositing its own metal"}, "rev-vdW-DF2, if a metal atom can join or leave the film with one halogen, as at a kink": {"50 to 125 °C": "no growth of Al3Ti, with solid TiC favoured", "150 to 250 °C": "no growth of Al3Ti, with solid TiN favoured", "275 to 300 °C": "etching, with solid TiN favoured", "325 to 350 °C": "etching, with solid TiN favoured; a dose converts or removes nearly all of the main solid within reach, so the amounts may depend on that assumed depth", "375 to 400 °C": "etching, with solid C favoured; a dose converts or removes nearly all of the main solid within reach, so the amounts may depend on that assumed depth", "425 to 475 °C": "etching; a dose converts or removes nearly all of the main solid within reach, so the amounts may depend on that assumed depth; the co-reactant by itself, from the clean face, goes on depositing its own metal", "500 to 575 °C": "etching, with solid C favoured; a dose converts or removes nearly all of the main solid within reach, so the amounts may depend on that assumed depth; the co-reactant by itself, from the clean face, goes on depositing its own metal", "600 °C": "etching; a dose converts or removes nearly all of the main solid within reach, so the amounts may depend on that assumed depth; the co-reactant by itself, from the clean face, goes on depositing its own metal", "625 to 650 °C": "the cycles deposit an excess of the co-reactant's metal; a dose converts or removes nearly all of the main solid within reach, so the amounts may depend on that assumed depth; the co-reactant by itself, from the clean face, goes on depositing its own metal"}}, "one_simulated_cycle": {"about": "Cycle 100 of rev-vdW-DF2's simulation at 400 °C, on each nm². Only the largest amounts are given.", "doses": [{"dose": "TiCl4", "gases_given_off_less_taken_up": {"TiCl3(g)": 52, "TiCl4(g)": -48, "AlCl3(g)": 11, "AlCl(g)": 0.094}, "left_after_its_purge": {"N*": 13, "Cl*": 4.5, "C*": 1.0}, "change_in_solids": {"Al3Ti(s)": -3.8}}, {"dose": "Al(N(CH3)2)3", "gases_given_off_less_taken_up": {"H2(g)": 0.015, "HCl(g)": 0.014, "Al(N(CH3)2)3(g)": -0.009, "Al(N(CH3)2)2Cl(g)": 0.009}, "left_after_its_purge": {"N*": 13, "Cl*": 4.5, "C*": 1.0}, "change_in_solids": {}}, {"dose": "H2", "gases_given_off_less_taken_up": {"HCl(g)": 3.7, "H2(g)": -1.9, "HCN(g)": 0.007, "C2H2(g)": 0.0053}, "left_after_its_purge": {"N*": 13, "C*": 1.0, "Cl*": 0.78}, "change_in_solids": {}}]}, "simulated_window_up_to_400_°C": {"rev-vdW-DF2": "none", "r²SCAN+rVV10": "none", "optB88-vdW": "none", "RPBE": "none", "agreement": "No functional has one.", "rev-vdW-DF2, if every adsorbate crowds every other": "none", "rev-vdW-DF2, if a metal atom can join or leave the film with one halogen, as at a kink": "none", "self-limited growth, without the window's other conditions": {"rev-vdW-DF2": "none", "r²SCAN+rVV10": "none", "optB88-vdW": "250 °C", "RPBE": "none"}}}